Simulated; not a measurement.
{"formula": "La7RuCl12", "space_group": "R-3", "property": "band gap", "method": {"name": "HSE06, without phonons or spin–orbit coupling", "program": "dft", "known_error": "We have no test on such magnets, and in our tests on 44 magnetic insulators of 3d metals HSE06 missed the measured gap by 0.7 eV on average."}, "notes": ["Whether the gap is direct is judged in the zone of the magnetic cell, which is twice as large as the crystal's primitive cell and folds its bands.", "In our tests on eight semiconductors of Ru or Ir, HSE06's gaps were 0.3 eV wider than measured on average, and r²SCAN's were the nearer in six.", "An atomic sphere holds only a third to three quarters of a 4d or 5d ion's spin.", "The remaining notes are on the crystal's structure and ground state.", "r²SCAN+rVV10 can choose the wrong magnetic order, or give one to a crystal that really has none."], "caution": "The crystal's structure or ground state is in some doubt; see the notes after the results.", "values": {"band_gap_eV": 0.39, "gap_type": "direct", "least_direct_gap_eV": 0.39, "sizes_of_the_largest_moments_within_atomic_spheres_μB": {"Ru": 0.26, "La": 0.1}}, "structure": {"cell": {"a": 14.895, "c": 9.845}, "sites": [["La", "3a", 0, 0, 0], ["La", "18f", 0.0337, 0.165, 0.3304], ["Ru", "3b", 0, 0, 0.5], ["Cl", "18f", 0.0294, 0.5773, 0.16], ["Cl", "18f", 0.0399, 0.184, 0.8506]], "relaxed_in": "r²SCAN+rVV10", "starting_structure": "a calculated one from the Alexandria database"}, "ground_state": {"method": "r²SCAN+rVV10", "program": "dft", "energy_above_hull_meV_per_atom": 88, "band_gap_eV": 0.29, "magnetic_order": "antiferromagnetic", "kind_of_order_is_decided_in_this_method": false}, "notes_on_the_results": {"notes": ["The remaining notes are on the crystal's structure and ground state.", "The crystal's relaxation moved far from the starting structure.", "Against the structure on which the magnetic orders were first compared, the lowest one's relaxation shifts atoms by up to 0.06 Å."]}, "run_times": {"this_property": ["HSE06 single point with band energies, 3 runs (40 atoms, 4 k-points, spin-polarised): from 82 s (bands at 2 k-points) to 1.9 min (bands at 3 k-points) on 32 vCPUs (Intel Xeon), summing to 5.2 min.", "PBEsol+U single point (40 atoms, 4 k-points, spin-polarised): 34 s on 4 vCPUs (Intel Xeon).", "HSE06 single point (40 atoms, 4 k-points, spin-polarised): 44 s on 32 vCPUs (Intel Xeon).", "Together these used 3.2 vCPU-hours."]}}